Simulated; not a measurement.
{"title": "Selective deposition: a molecule's loss from a full layer of AcOH [acetic acid] on bare W(110), by NH₃ [ammonia]", "notation": "A star marks what is bound to the surface. Where an atom or a bond is called the face's, it may be the layer's.", "scope": "Only a few sorts of loss were searched, and “the by-product” is whatever leaves the layer. The co-reactant has to react within the layer. Any that splits elsewhere on the metal and diffuses in is left out. No other isomer of what leaves was searched.", "series": [{"series": "Selective deposition: a molecule's loss from a layer of AcOH [acetic acid] on each surface, by NH₃ [ammonia]", "what_changes": "the surface"}, {"series": "Selective deposition: a molecule's loss from a layer of each inhibitor on bare W(110), by NH₃ [ammonia]", "what_changes": "the inhibitor"}, {"series": "Selective deposition: a molecule's loss from a layer of AcOH [acetic acid] on bare W(110), by each co-reactant", "what_changes": "the co-reactant"}], "method": {"slab": "The slab was cut from the bulk crystal, with 4 atomic layers. The lowest 2 are held at the bulk's places. Its pattern was then repeated in a wider cell. It carries a layer of C₂H₃O₂ from AcOH, held by O–W bonds (AcOH → C₂H₃O₂* + ½ H₂), with 11 in the cell, or 7.4 per nm². Learned potentials proposed that packing, and it's full by our own criterion. For each sort of loss up to three molecules were tried, from the half that the potential finds better held (or the nearest pairs, for a disulfide), and the easiest is given. A weaker one may go sooner, and the last ones later. For this record DFT relaxed all but the 42 held atoms of the slab's 161 (W₈₄C₂₂H₃₃O₂₂), in a periodic cell of 12.94 by 12.94 Å at 118° (1.48 nm²) that is 27.5 Å high.", "dft": "Plane-wave PAW DFT, with a cutoff of 540 eV (around which the plane waves fade out), a 2×2 mesh of k-points shifted from Γ by 0.5 and 0.5 of a step, Gaussian smearing of 0.2 eV and a dipole correction. Each gas is one molecule in a box, at the same cutoff. Structures were converged on r²SCAN+rVV10's own forces, to 0.03 eV/Å unless a doubt says otherwise, by our optimiser, in which a learned potential only chooses the next point. Each energy is then a single point with a search for lower electronic states, magnetic ones included. The values in optB88-vdW, rev-vdW-DF2 and RPBE are such single points on r²SCAN+rVV10's structures, and not those methods' own minima or saddles. RPBE has no dispersion term, so can put a state that dispersion binds, as it does a large adsorbed molecule, far too high.", "search_for_poses": "The bound state is the lowest unreacted one that the searches for reactions met, so only places near the reacting sites were tried.", "search_for_reactions": "The sorts of reaction were chosen by rule, from the molecule's groups and the face's sites. Each was searched with the potential PET-MAD (PET-MAD-S 1.6, learned from r²SCAN without spin), with D3(BJ) added, from many docked starts at a few sites of each kind, by climbing from half-made bonds and by driving them. DFT followed the likeliest paths of the likeliest sorts, going by their tops and by how firmly their products are held. A product is its own path's, and a lower one may lie at another site. A saddle has a negative curvature in DFT, and was followed down on both sides. No barrier was searched for between the gas, the bound state and a path's own start. A lower path, or another reaction altogether, may exist.", "warnings": "The optimiser's points go through the program's interface for dynamics, which can warn of a trajectory's energy whenever the search jumps to an unrelated structure. A real change of electronic state at a given structure shows against its single point, and is then listed as a doubt.", "states": "All of these are r²SCAN+rVV10's, unless a key names another method. An atom's number is its place in the cell, and a bonded neighbour is any atom within about 1.3 times the sum of the covalent radii, which at a saddle can be a mere contact. Energies count from the surface before the step, with any arriving gas far away. An imaginary wavenumber is from DFT's curvature along a direction that the optimiser's model gave, so its size is a lower limit. Where a molecule has no bound empty level, its LUMO is a state of its box. The dipole is the whole cell's, and is positive where its positive end is on top. Lists of vibrations hold the other atoms still, and so can give a smaller imaginary one. Positions are those of the molecule and the atoms that hold it, with the vacuum along +z."}, "known_errors": ["This method's transition states missed our check against measurements: r²SCAN+rVV10 put 18 of 19, mostly of small molecules on silicon and metals, lower against the gas than experiments do, and was off by 0.38 eV on average (76% of their mean size, or 3.7 decades in a rate at 250 °C), and rev-vdW-DF2 by 0.30 eV (59%). A second check judged r²SCAN+rVV10's mean errors by pass marks that we fixed beforehand. Its measurements are mostly of small molecules, and its desorptions mostly of weakly bound ones, near 200 K. The 55 free-energy barriers to desorption from metals were 22% off, mostly too high, which passes, but is no better than guessing one value for all (rev-vdW-DF2 was 30% off, mostly too low, and misses). Without Au and Ag r²SCAN+rVV10's error is 32%, which would miss. The 31 on bare oxides and graphite were 18% off, which passes (rev-vdW-DF2 was 29% off, and misses). The 20 prefactors of desorption were 1.5 decades off, mostly too high, which only just passes, but is no better than guessing one value for all. The 16 free-energy barriers to a first reaction on metals were 26% off, mostly too low, which misses (rev-vdW-DF2 was 26% off, mostly too low, and misses). The 14 free-energy barriers to a layer's decomposition on metals were 51% off, mostly too high, which misses, and is no better than guessing one value for all (rev-vdW-DF2 was 50% off, and misses). The worst was four times too high, in a perfect layer that left its fragments no free site, and 3 more layers gave no value. The 10 chances that a precursor reacts at a collision were 4.2 decades off, too high in 8, which misses, and is no better than guessing one value for all (rev-vdW-DF2 was 4.0 decades off, too high in 8, and misses). About half of those references are our estimates from the dose that saturates a face, whereas the calculation is for its best site. The 12 chances that H₂ or CH₄ reacts at a collision with a metal were 1.6 decades off, too high in 12, which passes (rev-vdW-DF2 was 1.0 decades off, too high in 10, and passes). The 43 full layers' densities were 27% off, which misses. On metals the outcome was right for 42 of 43 molecules that react on heating, and 18 of 27 that leave whole, which misses. Another 5 of its slowest cases hadn't ended. No rate was checked for a precursor of Mo, Ru or Hf, on a native oxide, or for any precursor on a layer.", "Outside the rates, energies are electronic ones, extrapolated to no smearing, with no zero-point, thermal or entropy terms and no spin–orbit coupling. They hold for this slab and coverage, and the slab's size wasn't varied for this case.", "The layer is one small, perfect patch, and its neighbours' rearranging adds noise to every energy. A molecule beside a gap, a step or an earlier loss may go much sooner. One that has made further bonds to the face or to its neighbours, which this layer leaves out, may go much later.", "These are calculated steps on ideal slabs, and no forecast of whether or where a film grows, even where the methods agree. A rule that we built on such steps called 22 of 50 published cases of selective deposition rightly (44%), where always saying “no selectivity” gets 25."], "doubts": ["Some of these results are doubtful; see the notes after them."], "binding": {"value": {"quantity": "adsorption energy, which is negative where it binds. With its sign turned it's the barrier to desorption, if none lies in the way of adsorption", "eV": {"r²SCAN+rVV10": -0.2, "optB88-vdW": -0.21, "rev-vdW-DF2": -0.16, "RPBE": 0.05}, "agreement": "The slab's 3 methods with dispersion agree on the sign, and span 0.05 eV, or 25% of r²SCAN+rVV10's value. RPBE, without dispersion, has the opposite sign to r²SCAN+rVV10."}, "held_by": "no bond or hydrogen bond, going by distances", "shortest_distances_Å": {"its N to the face's H": 2.7}, "states": {"the surface alone": {"bonded_neighbours_Å": {"H126": "C120 1.09", "H131": "C127 1.09"}, "bader_charges_e": {"H126": 0.02, "H131": 0.02}, "work_function_eV": 2.82, "dipole_e_Å": 1.81}, "the free molecule": {"bonded_neighbours_Å": {"N162": "H164 1.01, H163 1.01, H165 1.01"}, "bader_charges_e": {"N162": -1.05}, "homo_lumo_gap_eV": {"r²SCAN+rVV10": 6.23}}, "the bound molecule": {"bonded_neighbours_Å": {"H126": "C120 1.09", "H131": "C127 1.09", "N162": "H165 1.01, H163 1.01, H164 1.01"}, "bader_charges_e": {"H126": 0.04, "H131": 0.04, "N162": -1.06, "sum over the atoms from the gas": 0.01}, "work_function_eV": 2.57, "dipole_e_Å": 2.01}}, "vibrations": {"method": "r²SCAN+rVV10, harmonic, with imaginary wavenumbers written as negative", "moving_atoms": "H3N", "zero_point_energy_less_the_reactants_eV": 0.04, "wavenumbers_per_cm": [3586, 3581, 3457, 1663, 1659, 1072, 198, 183, 90, 68, 56, 56]}, "positions_Å": "C120 0.84 3.23 16.82; H126 0.90 4.24 17.21; C127 -0.76 6.71 16.83; H131 0.17 6.41 17.31; N162 1.79 5.63 19.35; H163 1.95 4.63 19.36; H164 2.69 6.05 19.18; H165 1.53 5.88 20.30"}, "reactions": [{"sort": "the group's replacement by the co-reactant", "equation": "C₂H₃O₂* + NH₃ → AcOH + NH₂*", "reacting_bonds": {"where_the_path's_search_began": "at a W atom bonded to one O and ten W, for the third molecule that was tried", "bonds_to_form": ["H163–O87"], "bonds_to_break": ["N162–H163"], "pairs_that_the_search_drew_together": ["N162–W72"], "bonds_free_to_break_or_stay": ["O87–W72", "O88–W67"]}, "outcome": "One saddle was found on the path. The product has a lower form, which a learned potential found and DFT relaxed, and the way to it wasn't calculated.", "values": [{"quantity": "barrier, from the bound molecule to the highest saddle", "eV": {"r²SCAN+rVV10": 1.57, "optB88-vdW": 1.69, "rev-vdW-DF2": 1.66, "RPBE": 2.48}, "agreement": "The slab's 3 methods with dispersion span 0.12 eV, or 8% of r²SCAN+rVV10's value."}, {"quantity": "energy of the highest saddle, from the reactants apart", "eV": {"r²SCAN+rVV10": 1.37, "optB88-vdW": 1.48, "rev-vdW-DF2": 1.5, "RPBE": 2.53}, "agreement": "The slab's 3 methods with dispersion agree on the sign, and span 0.13 eV, or 9% of r²SCAN+rVV10's value. RPBE, without dispersion, has the same sign as r²SCAN+rVV10."}, {"quantity": "reaction energy with all the products on the surface, from the reactants apart", "eV": {"r²SCAN+rVV10": 1.09, "optB88-vdW": 1.18, "rev-vdW-DF2": 1.2, "RPBE": 2.21}, "agreement": "The slab's 3 methods with dispersion agree on the sign, and span 0.11 eV, or 10% of r²SCAN+rVV10's value. RPBE, without dispersion, has the same sign as r²SCAN+rVV10."}, {"quantity": "reaction energy with the by-product in the gas, from the reactants apart", "eV": {"r²SCAN+rVV10": 1.93, "optB88-vdW": 1.82, "rev-vdW-DF2": 1.71, "RPBE": 0.76}, "agreement": "The slab's 3 methods with dispersion agree on the sign, and span 0.22 eV, or 11% of r²SCAN+rVV10's value. RPBE, without dispersion, has the same sign as r²SCAN+rVV10."}, {"quantity": "the same, with the product in its settled form", "eV": {"r²SCAN+rVV10": 1.15, "optB88-vdW": 1.11, "rev-vdW-DF2": 0.95, "RPBE": 0.01}, "agreement": "The slab's 3 methods with dispersion agree on the sign, and span 0.20 eV, or 17% of r²SCAN+rVV10's value."}, {"quantity": "desorption energy of the by-product, which includes the surface's relaxation afterwards, with no barrier searched for", "eV": {"r²SCAN+rVV10": 0.84, "optB88-vdW": 0.64, "rev-vdW-DF2": 0.51, "RPBE": -1.45}, "agreement": "The slab's 3 methods with dispersion agree on the sign, and span 0.33 eV, or 39% of r²SCAN+rVV10's value. RPBE, without dispersion, has the opposite sign to r²SCAN+rVV10."}], "states": [{"state": "the path's start", "is": "a minimum", "energy_eV": 0.08, "lengths_Å": {"H163–O87": 1.79, "N162–H163": 1.03, "N162–W72": 2.2, "O87–W72": 4.46, "O88–W67": 2.0}}, {"state": "the saddle", "is": "a saddle", "energy_eV": 1.37, "lengths_Å": {"H163–O87": 0.98, "N162–H163": 2.29, "N162–W72": 2.01, "O87–W72": 4.44, "O88–W67": 2.1}, "angles_deg": {"N162–H163–O87": 120, "W72–O87–H163": 36}, "imaginary_wavenumber_per_cm": 309, "bonded_neighbours_Å": {"W67": "O88 2.10, 10 W at 2.69 to 3.18", "W72": "N162 2.01, 10 W at 2.73 to 3.22", "O87": "H163 0.98, C86 1.31", "O88": "C86 1.23, W67 2.10", "N162": "H165 1.01, H164 1.02, W72 2.01", "H163": "O87 0.98"}, "bader_charges_e": {"W67": 0.31, "W72": 0.51, "O87": -1.2, "O88": -1.28, "N162": -1.25, "H163": 0.64}, "work_function_eV": 2.76, "dipole_e_Å": 1.86}, {"state": "the path's end", "is": "a minimum", "energy_eV": 1.09, "lengths_Å": {"H163–O87": 1.03, "N162–H163": 3.27, "N162–W72": 1.99, "O87–W72": 4.77, "O88–W67": 2.1}, "bonded_neighbours_Å": {"W67": "O88 2.10, 10 W at 2.70 to 3.17", "W72": "N162 1.99, 10 W at 2.73 to 3.22", "O87": "H163 1.03, C86 1.30", "O88": "C86 1.23, W67 2.10", "N162": "H164 1.01, H165 1.02, W72 1.99", "H163": "O87 1.03"}, "bader_charges_e": {"W67": 0.33, "W72": 0.52, "O87": -1.23, "O88": -1.28, "N162": -1.23, "H163": 0.66}, "work_function_eV": 2.74, "dipole_e_Å": 1.87}, {"state": "the surface after the step", "is": "a minimum", "lengths_Å": {"N162–W72": 1.98}, "bonded_neighbours_Å": {"W67": "10 W at 2.59 to 3.18", "W72": "N162 1.98, 10 W at 2.72 to 3.20", "N162": "H165 1.01, H164 1.01, W72 1.98"}, "bader_charges_e": {"W67": 0.03, "W72": 0.51, "N162": -1.23}, "work_function_eV": 2.83, "dipole_e_Å": 1.8}, {"state": "the leaving gas", "is": "a molecule of C₂H₄O₂", "lengths_Å": {"H163–O87": 0.97}, "bonded_neighbours_Å": {"O87": "H163 0.97, C86 1.36", "O88": "C86 1.20", "H163": "O87 0.97"}, "bader_charges_e": {"O87": -1.15, "O88": -1.23, "H163": 0.59}, "homo_lumo_gap_eV": {"r²SCAN+rVV10": 6.05}}, {"state": "the settled product", "bonded_neighbours_Å": {"W67": "N162 2.14, 10 W at 2.65 to 3.19", "W72": "N162 2.19, 10 W at 2.68 to 3.17", "N162": "H164 1.01, H165 1.01, W67 2.14, W72 2.19"}, "bader_charges_e": {"W67": 0.34, "W72": 0.33, "N162": -1.33}, "work_function_eV": 2.79, "dipole_e_Å": 1.84}], "vibrations_at_its_top": {"method": "r²SCAN+rVV10, harmonic, with imaginary wavenumbers written as negative", "moving_atoms": "C2H6NO5", "zero_point_energy_less_the_reactants_eV": 0.07, "wavenumbers_per_cm": [3527, 3430, 3414, 3174, 3128, 3053, 1690, 1514, 1498, 1460, 1450, 1382, 1305, 1068, 1041, 983, 976, 938, 937, 757, 667, 622, 607, 553, 524, 513, 503, 476, 373, 344, 324, 311, 302, 293, 239, 237, 215, 206, 186, 143, 135, -308]}, "positions_Å": {"the saddle": "W67 -0.75 10.88 12.69; W72 1.75 11.99 12.77; C85 -1.21 9.54 16.90; C86 -0.82 10.64 15.99; O87 -0.44 11.73 16.62; O88 -0.81 10.58 14.77; H89 -0.32 8.94 17.08; H90 -1.96 8.91 16.42; H91 -1.55 9.94 17.86; N162 1.80 11.91 14.78; H163 -0.14 12.34 15.91; H164 1.89 10.98 15.18; H165 2.52 12.50 15.19", "the surface after the step": "W67 -0.75 10.90 12.55; W72 1.76 11.97 12.75; N162 1.78 11.79 14.72; H164 1.96 10.90 15.17; H165 2.19 12.55 15.26"}}], "rates": {"about": "Rates are by transition-state theory, from each named method's energies on r²SCAN+rVV10's structures, with a value for each temperature. The spread is the range of the methods' logarithms. rev-vdW-DF2 and optB88-vdW are close kin, so their agreement shows little. Gases are ideal, with their translation, rigid rotation, symmetry number and spin. Calculated vibrations are r²SCAN+rVV10's harmonic ones, of the whole molecule and of the surface's light atoms that it engages. A small imaginary one counts as real, and any under 50 cm⁻¹ is raised to that. Every site is taken to cover 0.2 nm², to match the calculated one, to ignore its neighbours and to trap each molecule that strikes it while it's empty. Desorption follows from that by detailed balance. “At once” marks a constant over kT/h, about 10¹³ s⁻¹, where this theory fails and no spread is given. A reaction's rate is how fast an unreacted site is converted for good, if that were its only reaction. A layer's group that leaves as a molecule counts as lost only once it's in the gas. The rate includes the wait for a molecule, so it can't exceed the collisions, and methods that all reach that limit may still differ on the barrier. Tunnelling, other conformers and a weakly bound molecule's free gliding are left out, so the spread isn't the whole error. These are single steps on an ideal face, and not rates of growth.", "celsius": [150, 250, 350, 450], "gas_pressure_Pa": 10, "log10_collisions_with_a_site_per_second": [4.8, 4.7, 4.7, 4.7], "the_whole_molecule": {"vibrations": "calculated", "entropy_of_adsorption_J_per_mol_K_at_250_C_and_1_bar": -93, "desorption": {"log10_prefactor_per_second_at_250_C": 13.4, "arrhenius_activation_energy_eV_at_250_C": {"r²SCAN+rVV10": 0.09, "rev-vdW-DF2": 0.05, "optB88-vdW": 0.09}, "log10_rate_constant_per_second": {"r²SCAN+rVV10": [12.3, 12.5, 12.7, 12.7], "rev-vdW-DF2": [12.8, 12.9, 13.0, 13.0], "optB88-vdW": [12.3, 12.5, 12.6, 12.7], "spread": [0.5, 0.4, 0.4, 0.3]}}, "log10_share_of_sites_taken_if_it_did_not_react": {"r²SCAN+rVV10": [-7.5, -7.8, -8.0, -8.1], "rev-vdW-DF2": [-8.0, -8.2, -8.3, -8.3], "optB88-vdW": [-7.5, -7.8, -7.9, -8.0], "spread": [0.5, 0.4, 0.4, 0.3]}}, "reactions": [{"equation": "C₂H₃O₂* + NH₃ → AcOH + NH₂*", "vibrations": "calculated", "over_its_transition_state_from_the_bound_molecule": {"log10_prefactor_per_second_at_250_C": 9.9, "arrhenius_activation_energy_eV_at_250_C": {"r²SCAN+rVV10": 1.55, "rev-vdW-DF2": 1.64, "optB88-vdW": 1.67}, "log10_rate_constant_per_second": {"r²SCAN+rVV10": [-8.5, -5.0, -2.6, -0.9], "rev-vdW-DF2": [-9.7, -5.9, -3.4, -1.5], "optB88-vdW": [-9.9, -6.1, -3.6, -1.7], "spread": [1.4, 1.1, 1.0, 0.8]}}, "log10_reverse_rate_constant_per_second": {"r²SCAN+rVV10": [9.0, 9.7, 10.1, 10.5], "rev-vdW-DF2": [8.7, 9.4, 10.0, 10.3], "optB88-vdW": [8.7, 9.4, 10.0, 10.3], "spread": [0.3, 0.3, 0.1, 0.2]}, "desorption_of_its_by_product": {"log10_prefactor_per_second_at_250_C": 18.9, "arrhenius_activation_energy_eV_at_250_C": {"r²SCAN+rVV10": 0.76}, "log10_rate_constant_per_second": {"r²SCAN+rVV10": [9.8, 11.5, 12.7, "at once"], "rev-vdW-DF2": ["at once", "at once", "at once", "at once"], "optB88-vdW": [12.1, "at once", "at once", "at once"]}}, "log10_chance_that_a_colliding_molecule_reacts_before_it_leaves": {"r²SCAN+rVV10": [-20.9, -17.6, -15.3, -13.6], "rev-vdW-DF2": [-22.5, -18.9, -16.4, -14.5], "optB88-vdW": [-22.2, -18.7, -16.2, -14.4], "spread": [1.6, 1.3, 1.1, 0.9]}, "log10_rate_per_site_per_second": {"r²SCAN+rVV10": [-16.1, -12.8, -10.6, -8.9], "rev-vdW-DF2": [-17.7, -14.1, -11.7, -9.9], "optB88-vdW": [-17.4, -13.9, -11.5, -9.7], "spread": [1.6, 1.3, 1.1, 1.0]}}]}, "notes_on_the_results": {"doubts": ["The layer is crowded, in that its weakest molecule gains 1.5 eV less than a lone one in r²SCAN+rVV10. Any one molecule's loss can relieve that, so a fast loss may only thin the layer."]}, "run_times": ["r²SCAN+rVV10 relaxation, with the learned potential PET-MAD choosing the steps, 6 runs (157 to 165 atoms): 293 to 926 s each on 16 vCPUs (AMD EPYC).", "r²SCAN+rVV10 single point, with a search for lower electronic states, 9 runs (157 to 165 atoms): 1,238 to 1,646 s each on 16 vCPUs (AMD EPYC).", "r²SCAN+rVV10 relaxation of a molecule in the DFT code, with the learned potential PET-MAD choosing the steps, 2 runs (4 to 8 atoms): 15 to 46 s each on 8 vCPUs (AMD EPYC).", "r²SCAN+rVV10 single point of a molecule in the DFT code, with a search for lower electronic states, 2 runs (4 to 8 atoms): 16 to 47 s each on 8 vCPUs (AMD EPYC).", "search for the step's paths with the learned potential PET-MAD and D3(BJ) (165 atoms): 6,502 s on 32 vCPUs (AMD EPYC).", "r²SCAN+rVV10 search for saddles and their ends in the DFT code, with the learned potential PET-MAD choosing the steps (165 atoms): 2,420 s on 16 vCPUs (AMD EPYC).", "anneals by molecular dynamics, and relaxations with a learned potential, and not DFT (157 atoms): 88 s on one shared H100.", "rev-vdW-DF2 single point, with a search for lower electronic states, 2 runs (157 to 161 atoms): 763 to 1,016 s each on 16 vCPUs (AMD EPYC).", "optB88-vdW single point, with a search for lower electronic states, 2 runs (157 to 161 atoms): 633 to 695 s each on 16 vCPUs (AMD EPYC, Intel Xeon).", "RPBE single point, with a search for lower electronic states, 2 runs (157 to 161 atoms): 675 to 813 s each on 16 vCPUs (AMD EPYC).", "rev-vdW-DF2 single point of a molecule in the DFT code, with a search for lower electronic states, 2 runs (4 to 8 atoms): 9 to 29 s each on 8 vCPUs (AMD EPYC).", "optB88-vdW single point of a molecule in the DFT code, with a search for lower electronic states, 2 runs (4 to 8 atoms): 11 to 93 s each on 8 vCPUs (AMD EPYC, Intel Xeon).", "RPBE single point of a molecule in the DFT code, with a search for lower electronic states, 2 runs (4 to 8 atoms): 12 to 16 s each on 8 vCPUs (AMD EPYC).", "rev-vdW-DF2 single points on 4 structures in the DFT code, with a search for lower electronic states (165 atoms): 3,122 s on 16 vCPUs (AMD EPYC).", "optB88-vdW single points on 4 structures in the DFT code, with a search for lower electronic states (165 atoms): 3,582 s on 16 vCPUs (AMD EPYC).", "RPBE single points on 4 structures in the DFT code, with a search for lower electronic states (165 atoms): 2,914 s on 16 vCPUs (AMD EPYC).", "r²SCAN+rVV10 force constants by finite differences in the DFT code, 6 runs (157 to 165 atoms): 1,634 to 6,451 s each on 16 vCPUs (AMD EPYC).", "r²SCAN+rVV10 force constants by finite differences in the DFT code, 2 runs (4 to 8 atoms): 62 to 710 s each on 8 vCPUs (AMD EPYC, Intel Xeon)."]}